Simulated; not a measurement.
{"reaction": "[InFCl2]2 → 2 InFCl2", "what": "Splitting the dimer of dichlorofluoroindium, in the gas", "about": "Each species is calculated as one uncharged molecule in vacuum, in its lowest form found, whatever its form in a real solid, liquid or vapour. Molecules are chosen to fill series, and some have never been made.", "series": ["Splitting the dimer of MFCl2, in the gas", "Splitting the dimer of InCl2Z, in the gas", "Splitting the dimer of InFZ2, in the gas"], "method": {"program": "The DFT code, in Gaussian basis sets, with all electrons and scalar relativity (X2C).", "structures": "Shapes, conformers and spins were searched with the learned potential OrbMol-v2. The lowest few of each spin were then relaxed in PBE0-D3(BJ), which also gave the harmonic vibrations. That used x2c-TZVPPall on C and H, and the energies' basis on other atoms.", "energies": "Single points on those structures, each with a search for lower electronic states, in x2c-TZVPPall (quadruple zeta from K on) with added diffuse functions, and with no counterpoise correction. Open shells are unrestricted, and so is a singlet where that lowers it. Each species has the spin that is lowest in ωB97M-V, which is the main method. ωB97M(2) is a double hybrid.", "CCSD(T)": "On restricted Hartree–Fock orbitals, in x2c-TZVPPall, plus MP2's change on going to x2c-QZVPPall with added diffuse functions. Hf to Hg instead have cc-pwCVTZ-PP and cc-pwCVQZ-PP, with core potentials. The valence is correlated, with any shells just under it, and the rest is frozen. It isn't extrapolated to a complete basis.", "thermal_terms": "An ideal gas at 1 bar, of rigid rotors with PBE0-D3(BJ)'s unscaled harmonic vibrations. The entropy of modes under about 100 cm⁻¹ is damped by Grimme's formula. Only one conformer counts, so entropies and free energies of floppy molecules are rough. All the methods share these terms, and the spin–orbit shift.", "charges_and_bond_orders": "Intrinsic charges and spin populations come from the DFT code's own form of intrinsic atomic orbitals, and bond orders are Wiberg–Mayer indices in similar orbitals.", "spin_orbit_coupling": "Its shift is that of self-consistent two-component PBE0, in a triple-zeta basis with spin–orbit core potentials on heavy atoms. A light degenerate radical has its first-order lowering instead, and a free F, Cl or Br atom has its hydride's shift plus that lowering (an atom's from the DFT code's built-in PBE atom)."}, "check_against_measurements": "On 20 measured enthalpies of splitting dimers (halides of Li, Na, K, Al, Ga, In, Sn and Fe, and Al2Me6), ωB97M-V is off by a mean of 5 kJ/mol (3.1%), and passes the marks that were set beforehand. Its changes between like molecules are 14% off, and 28 of the 28 clear ones have the right sign. The other methods' mean errors are PBE0-D3(BJ) 3.7%, r²SCAN-D4 3.7%, ωB97M(2) 2.9%, CCSD(T) 1.5% on 12. CCSD(T)'s leaves out 2 cases with a free Cu atom or opposed spins, withheld by a rule made after this check showed that such values can be far off.", "check_of_the_search": "Of 139 random reactions that were searched again, with 2.5 times the effort and other random starts, 0 of 263 species and 2 of 32 saddles came out over 4 kJ/mol lower. The largest fall in a barrier was 41 kJ/mol (13%). The reaction enthalpies moved by a mean of 0.1 kJ/mol (0.04%). That leaves out 1 whose repeat hadn't ended.", "products_less_reactants": {"enthalpy_at_298_K_kJ_per_mol": {"ωB97M-V": 196.6, "PBE0-D3(BJ)": 184.3, "r²SCAN-D4": 196.9, "ωB97M(2)": 197.4, "CCSD(T)": 199.7}, "agreement": "The 5 values agree on its sign. They span 15 kJ/mol, or 8% of ωB97M-V's.", "its_parts_kJ_per_mol": {"ωB97M-V electronic energy": 201.7, "spin–orbit shift": -0.2, "PBE0-D3(BJ) zero-point energy": -4.0, "heating to 298 K": -1.0}, "PBE0-D3(BJ)_entropy_at_298_K_J_per_mol_K": 192, "ωB97M-V_Gibbs_energy_at_1_bar_kJ_per_mol": {"298 K": 139, "500 K": 98, "700 K": 56}, "D3(BJ)_dispersion's_part_of_PBE0's_value_kJ_per_mol": 11.5}, "ceilings_on_the_rate": {"method": "A rough ceiling, as no path was searched: the equilibrium constant, times the rate at which the two products would rejoin if every collision of hard spheres 5 Å across did so, and at most kT/h. A barrier to rejoining, a change of spin or the need to line up makes the real rate lower, perhaps by powers of ten. It's the forward rate alone, in the high-pressure limit, so a small molecule at a reactor's pressure can be far slower, and a surface far faster. The rates aren't checked against measurements, and an error of 10 kJ/mol changes one 8-fold at 300 °C. The methods share their entropies, whose error can be tenfold too, and isn't in the spread.", "200 °C": {"log10_of_the_rate_per_s": {"ωB97M-V": -2.1, "PBE0-D3(BJ)": -0.8, "r²SCAN-D4": -2.1, "ωB97M(2)": -2.2, "CCSD(T)": -2.4}, "spread_across_methods_in_powers_of_ten": 1.7, "in_ωB97M-V": {"set_by": "the products' parting", "ΔH_kJ_per_mol": 194, "log10_of_the_prefactor_of_exp(−ΔH/RT)_per_s": 19.3}}, "300 °C": {"log10_of_the_rate_per_s": {"ωB97M-V": 1.7, "PBE0-D3(BJ)": 2.8, "r²SCAN-D4": 1.7, "ωB97M(2)": 1.6, "CCSD(T)": 1.4}, "spread_across_methods_in_powers_of_ten": 1.4, "in_ωB97M-V": {"set_by": "the products' parting", "ΔH_kJ_per_mol": 192, "log10_of_the_prefactor_of_exp(−ΔH/RT)_per_s": 19.2}}, "400 °C": {"log10_of_the_rate_per_s": {"ωB97M-V": 4.4, "PBE0-D3(BJ)": 5.3, "r²SCAN-D4": 4.4, "ωB97M(2)": 4.3, "CCSD(T)": 4.1}, "spread_across_methods_in_powers_of_ten": 1.2, "in_ωB97M-V": {"set_by": "the products' parting", "ΔH_kJ_per_mol": 190, "log10_of_the_prefactor_of_exp(−ΔH/RT)_per_s": 19.2}}}, "species": [{"species": "[InFCl2]2", "name": "dichlorofluoroindium dimer", "formula": "Cl4F2In2", "spin": "singlet", "starts_relaxed": {"by the learned potential": 48, "by DFT, until clearly higher": 4}, "in_PBE0-D3(BJ)": {"bonds_to_the_centre": [{"ligand": "F", "count": 2, "binds": "bridging", "distances_Å": {"In–F": [2.104, 2.105]}, "sum_of_those_bonds'_orders": 0.68, "ligand's_intrinsic_charge_e": -0.56}, {"ligand": "Cl", "count": 4, "distances_Å": {"In–Cl": 2.283}, "bond_order": 0.95, "relaxed_force_constant_N_per_m": 241, "ligand's_intrinsic_charge_e": -0.33}], "angles_degrees": {"Cl–In–Cl": [132], "Cl–In–F": [109], "F–In–F": [76]}, "distance_between_the_centres_Å": 3.322, "bond_order_between_the_centres": 0.0, "centre's_charge_e": {"intrinsic": 1.23, "Bader": 1.82}, "dipole_moment_D": 0.02, "highest_filled_level_eV": -9.59, "orbital_gap_eV": 6.47, "zero_point_energy_kJ_per_mol": 24.3, "entropy_at_298_K_J_per_mol_K": 481, "strongest_harmonic_infrared_bands_[cm⁻¹,km/mol]": [[183, 31], [358, 49], [370, 63], [419, 131], [435, 273]], "atoms_Å": "In 0.000 0.000 0.000; F -0.228 2.093 0.021; Cl -2.057 -0.967 -0.219; Cl 1.810 -0.553 1.277; In 0.433 2.704 -1.881; F 0.672 0.613 -1.897; Cl 2.488 3.675 -1.669; Cl -1.380 3.250 -3.157"}}, {"species": "InFCl2", "name": "dichlorofluoroindium", "formula": "Cl2FIn", "spin": "singlet", "starts_relaxed": {"by the learned potential": 16, "by DFT, until clearly higher": 3}, "in_PBE0-D3(BJ)": {"bonds_to_the_centre": [{"ligand": "F", "count": 1, "distances_Å": {"In–F": 1.927}, "bond_order": 0.64, "relaxed_force_constant_N_per_m": 360, "ligand's_intrinsic_charge_e": -0.59}, {"ligand": "Cl", "count": 2, "distances_Å": {"In–Cl": 2.287}, "bond_order": 0.95, "relaxed_force_constant_N_per_m": 238, "ligand's_intrinsic_charge_e": -0.34}], "angles_degrees": {"Cl–In–Cl": [125], "Cl–In–F": [118]}, "centre's_charge_e": {"intrinsic": 1.26, "Bader": 1.77}, "dipole_moment_D": 1.02, "highest_filled_level_eV": -9.65, "orbital_gap_eV": 6.61, "zero_point_energy_kJ_per_mol": 10.2, "entropy_at_298_K_J_per_mol_K": 337, "strongest_harmonic_infrared_bands_[cm⁻¹,km/mol]": [[117, 49], [364, 8], [406, 73], [614, 86]], "atoms_Å": "In 0.000 0.000 0.000; F 0.511 -1.178 -1.437; Cl -0.001 2.247 -0.423; Cl -0.561 -0.954 2.001"}}], "notes_on_the_results": {"remarks": ["The dimer is bridged by 2 F."]}, "run_times": ["search over shapes, conformers and spins, with the learned potential OrbMol-v2, 2 runs (4 to 8 atoms): 22 to 66 s each on 4 vCPUs (AMD EPYC).", "PBE0-D3(BJ) relaxations and vibrations, in the DFT code (8 atoms): 749 s on 8 vCPUs (AMD EPYC).", "single points in four functionals, with PBE0's charges and bond orders, in the DFT code (8 atoms): 98 s on 8 vCPUs (AMD EPYC).", "PBE0-D3(BJ) relaxations and vibrations, in the DFT code (4 atoms): 149 s on 4 vCPUs (AMD EPYC).", "single points in four functionals, with PBE0's charges and bond orders, in the DFT code (4 atoms): 61 s on 4 vCPUs (AMD EPYC).", "PBE0 single points without and with spin–orbit coupling, in the DFT code, 2 runs (4 to 8 atoms): 9 to 30 s each on 4 vCPUs (AMD EPYC).", "CCSD(T) in a triple-zeta basis, and MP2 in a quadruple-zeta one, in the DFT code (8 atoms): 217 s on 16 vCPUs (AMD EPYC).", "CCSD(T) in a triple-zeta basis, and MP2 in a quadruple-zeta one, in the DFT code (4 atoms): 23 s on 8 vCPUs (AMD EPYC)."]}